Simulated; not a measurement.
{"formula": "Mg14MnCrO16", "space_group": "Pmmm", "property": "lattice thermal conductivity", "of": {"temperature_K": 300}, "method": {"name": "harmonic phonons by finite displacements in r²SCAN+U", "program": "Our DFT code for the forces and phonopy 4.13 for the interpolation, with our own scripts for the force constants and sums", "known_error": "In our tests of r²SCAN, 11 of 136 crystals with a measured structure had an imaginary mode, and in 7 crystals whose lowest mode was at 20i to 73i cm⁻¹, VASP's lay within 9 cm⁻¹ of it."}, "notes": ["Wavevectors q are in the reciprocal axes of the conventional cell.", "The remaining notes are on the crystal's structure and ground state.", "In our tests on oxides, the gap in r²SCAN with a U missed measured ones by 0.5 eV on average, and was about as often too wide as too narrow.", "r²SCAN+U can choose the wrong magnetic order, or give one to a crystal that really has none."], "caution": "Some of these results are doubtful; see the notes after them.", "values": {"conductivity_W_per_m_K": null}, "structure": {"cell": {"a": 4.22, "b": 8.42, "c": 8.57}, "sites": [["Mg", "1a", 0, 0, 0], ["Mg", "1e", 0, 0.5, 0], ["Mg", "2o", 0.5, 0.2501, 0], ["Mg", "2p", 0.5, 0.2518, 0.5], ["Mg", "2s", 0.5, 0, 0.2474], ["Mg", "2t", 0.5, 0.5, 0.2461], ["Mg", "4u", 0, 0.252, 0.2464], ["Mn", "1c", 0, 0, 0.5], ["Cr", "1g", 0, 0.5, 0.5], ["O", "1b", 0.5, 0, 0], ["O", "1d", 0.5, 0, 0.5], ["O", "1f", 0.5, 0.5, 0], ["O", "1h", 0.5, 0.5, 0.5], ["O", "2m", 0, 0.2478, 0], ["O", "2n", 0, 0.257, 0.5], ["O", "2q", 0, 0, 0.2438], ["O", "2r", 0, 0.5, 0.2346], ["O", "4v", 0.5, 0.2498, 0.2512]], "relaxed_in": "r²SCAN+U (U = 1.7 eV on Mn and 1 eV on Cr)", "starting_structure": "a calculated one from the Materials Project"}, "ground_state": {"method": "r²SCAN+U", "program": "our DFT code", "energy_above_hull_meV_per_atom": 47, "magnetic_order": "antiferromagnetic"}, "notes_on_the_results": {"notes": ["No conductivity was calculated, since the Boltzmann equation needs every phonon to be real.", "There are imaginary modes at 2 of the 8 wavevectors that were calculated. The lowest calculated mode is 64i cm⁻¹ at q = (1/2, 0, 1/2). It has 82% of its kinetic energy on O and 18% on Mg. O moves furthest. So the crystal would distort at 0 K, unless zero-point motion prevents it. Heat can make such a structure stable, which harmonic phonons can't show.", "The remaining notes are on the crystal's structure and ground state.", "The lowest calculated mixture of competing phases rests on the fitted energy of Mn, with which that metal's compounds are usually off by 0.1 eV for each of its atoms, and seldom by over 0.3. Alloys and other metal-rich compounds of Mn are left out in r²SCAN+U, and one of them might lower the mixture.", "In rougher runs, whose k-points may differ, another magnetic order lies only 0.2 meV per Mn or Cr atom below the one that is given, and has a gap in r²SCAN+U that is about 0.5 eV narrower."]}, "run_times": {"this_property": ["Our DFT code, r²SCAN+U single point, 145 runs (spin-polarised): from 34 s (64 atoms, 48 k-points) to 5.8 min (128 atoms, 24 k-points) on 16 vCPUs, summing to 6.7 h.", "Our DFT code, PBEsol+U single point, 3 runs (64 atoms, spin-polarised): from 10 s (16 k-points) to 27 s (90 k-points) on 16 vCPUs, summing to 61 s.", "Our DFT code, PBEsol+U search for the lowest filling of the orbitals (64 atoms, 6 k-points, spin-polarised, light settings): 47 s on 4 vCPUs (Intel Xeon).", "Our DFT code, PBEsol+U relaxation (64 atoms, 16 k-points, spin-polarised, 6 steps): 36 s on 16 vCPUs (Intel Xeon).", "Our DFT code, PBEsol+U single point with band energies, 3 runs (64 atoms, 90 k-points, spin-polarised): from 32 s (bands at 11 k-points) to 2.1 min (bands at 47 k-points) on 16 vCPUs, summing to 3.5 min.", "Our DFT code, PBEsol+U DFPT permittivity and Born charges with their ground state (64 atoms, 36 k-points, further k-points of its own for the field's response, spin-polarised): 4.7 min on 16 vCPUs (Intel Xeon).", "phonopy, phonon spectrum and thermal properties from given force constants (32 atoms): 17 s on 4 vCPUs (Intel Xeon).", "phonopy, phonon density of states from given force constants (32 atoms): 3 s on 4 vCPUs (Intel Xeon).", "Together these used 109 vCPU-hours."]}}